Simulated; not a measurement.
{"formula": "LaBiS3", "space_group": "P2_1/m", "property": "large polarons", "method": {"name": "r²SCAN+rVV10, by Fröhlich's model and Feynman's solution of it, from the band masses, the Born charges and the vibrations at Γ, with the response to a field in r²SCAN", "program": "dft", "known_error": "In our tests on six simple semiconductors and halides, the electrons' coupling lay within 20% of the value that follows from measurements in five (listed by Devreese, arXiv:cond-mat/0004497) and was half of it in CuCl (whose measured phonon we took from memory), and holes, edges of d or f bands and compounds of Pb, Bi or Po weren't tested."}, "notes": ["Spin–orbit coupling is left out. Where an edge is made of the levels of Bi, other than s levels, it can change that carrier's mass severalfold, and the other values change with the mass.", "Masses are in electron masses, at the polar phonons' energy from each band edge, and α is the Fröhlich coupling. The model leaves out short-range forces, which can trap a carrier whatever its α.", "Here k is in the reciprocal vectors of the cell that is given.", "The remaining notes are on the crystal's structure and ground state.", "Without spin–orbit coupling, the gap in r²SCAN+rVV10 of a compound of Pb, Bi or Po can be far wider than the real one, as it is in PbTe and Bi₂Te₃.", "With spin–orbit coupling a gap in r²SCAN+rVV10 is usually too narrow, so it needn't be nearer the real one than the gap without."], "caution": "Some of these results are doubtful; see the notes after them.", "structure": {"cell": {"a": 7.97, "b": 4.048, "c": 8.064, "beta": 93.27}, "sites": [["La", "2e", 0.1256, 0.25, 0.2798], ["Bi", "2e", 0.6529, 0.25, 0.1694], ["S", "2e", 0.1205, 0.25, 0.8942], ["S", "2e", 0.6108, 0.25, 0.8223], ["S", "2e", 0.8198, 0.25, 0.4729]], "relaxed_in": "r²SCAN+rVV10", "starting_structure": "a calculated one from the Alexandria database"}, "values": {"electron_frohlich_coupling": null, "electron_polaron_binding_meV": null, "electron_polaron_mass_m_e": null, "hole_frohlich_coupling": null, "hole_polaron_binding_meV": null, "hole_polaron_mass_m_e": null, "mean_longitudinal_polar_phonon_meV": 31}, "ground_state": {"method": "r²SCAN+rVV10", "program": "dft", "energy_above_hull_meV_per_atom": 45, "magnetic_order": "none"}, "notes_on_the_results": {"notes": ["ε∞ is 8.97 and ε₀ is 37.7, and 1/ε∞ − 1/ε₀, as a mean over directions, is 0.0833. The longitudinal polar modes that screen most lie between 22 and 42 meV.", "Electrons, at the zone-boundary point k = (0.5, 0, 0): the conductivity mass is 0.40, and α uses ⟨√m⟩² = 0.45. Summed over the polar modes, α is 1.17, and with a mean phonon of 31 meV the length √(ħ/2mω) is 16.4 Å. The polaron is bound by 37.4 meV, and its mass is 0.51. With the band's anisotropy, the coupling is taken to add to the polaron's mass as α = 1.40 would in a round band. By direction and band, the masses run from about 0.21 to 1.0 or more, so one mass stands for them only roughly. None of these numbers for the electrons counts as a value, since in r²SCAN+rVV10 another valley at a point near k = (0.04, 0, −0.32), or a flat stretch of the band, lies within 0.05 eV of their edge, and the model leaves that out.", "Holes, at Γ: the conductivity mass is 0.53, and α uses ⟨√m⟩² = 1.8. Summed over the polar modes, α is 2.38, and with a mean phonon of 31 meV the length √(ħ/2mω) is 8.2 Å. The polaron is bound by 77.1 meV, and its mass is 0.77. With the band's anisotropy, the coupling is taken to add to the polaron's mass as α = 1.96 would in a round band. By direction and band, the masses run from about 0.50 to 66 or more, so one mass stands for them only roughly. None of these numbers for the holes counts as a value, since in some directions their band turns back short of the energy at which its mass is fitted, which can make the conductivity mass several times too light, and since in r²SCAN+rVV10 another valley at a point near k = (0.44, 0, 0.1), or a flat stretch of the band, lies within 0.05 eV of their edge, and the model leaves that out.", "The remaining notes are on the crystal's structure and ground state.", "The crystal lies 45 meV per atom above another structure of this formula, one built by analogy with a form of LaTmS₃, in space group P2_1/m too but with its atoms arranged differently."]}, "run_times": {"this_property": ["r²SCAN+rVV10 finite-difference Γ-point phonons with their ground state (10 atoms, 72 k-points): 2.4 min on 16 vCPUs (Intel Xeon).", "r²SCAN DFPT permittivity and Born charges with their ground state (10 atoms, 72 k-points, further k-points of its own for the field's response): 31 s on 16 vCPUs (AMD EPYC).", "r²SCAN+rVV10 single point with band energies, 2 runs (10 atoms, 36 k-points, bands at 105 k-points): 6 to 12 s each on 16 vCPUs (Intel Xeon).", "r²SCAN+rVV10 single point with band energies, 3 runs (10 atoms, 36 k-points, bands at 10 k-points): 10 s each on 4 vCPUs (Intel Xeon), summing to 30 s.", "Together these used 53 vCPU-minutes."]}}